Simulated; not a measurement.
{"formula": "CsRbPb2Bi2", "space_group": "Imm2", "property": "effective masses", "method": {"name": "r²SCAN+rVV10 without spin–orbit coupling or phonons, as the bare bands' conductivity masses, averaged over each edge's carriers at 300 K", "program": "The DFT code and BoltzTraP2 26.3.1", "known_error": "In our tests against HSE06 with spin–orbit coupling, r²SCAN's mean masses were 8% off for the electrons of 12 semiconductors and 13% off for the holes of nine, which were mostly too light."}, "notes": ["A carrier's mass is the harmonic mean over directions.", "The distance to the next band is the least at one k-point, among the states within 0.1 eV of the edge.", "Spin–orbit coupling on its heavy atoms can change the masses markedly.", "Values are capped at 50 mₑ. A heavier mass is only rough, and the interpolation's noise can make it far too light.", "Coordinates of k are in the reciprocal axes of the conventional cell.", "The remaining notes are on the crystal's structure and ground state.", "The ground state's two gaps alone don't show whether spin–orbit coupling has inverted the bands.", "Without spin–orbit coupling, the gap in r²SCAN+rVV10 of a compound of Pb, Bi or Po can be far wider than the real one, as it is in PbTe and Bi₂Te₃."], "caution": "Some of these results are doubtful; see the notes after them.", "structure": {"cell": {"a": 6.875, "b": 7.114, "c": 9.912}, "sites": [["Cs", "2a", 0, 0, 0], ["Rb", "2b", 0, 0.5, 0.2546], ["Pb", "4d", 0, 0.2207, 0.6087], ["Bi", "4c", 0.2219, 0, 0.3845]], "relaxed_in": "r²SCAN+rVV10", "starting_structure": "a calculated one, made by putting other elements into a structure from the Materials Project or the Crystallography Open Database and relaxing it with the learned potential PET-OMat"}, "values": {"electron_mass_mₑ": 0.21, "electron_masses_by_direction_mₑ": {"along a": 0.073, "along b": 2.4, "along c": 4.1}, "electron_density_of_states_mass_mₑ": 1.4, "effective_density_of_conduction_states_at_300_K_per_cm3": 4e+19, "conduction_bottom_at": "near k = (0.5, 0, 0)", "distance_to_the_next_conduction_band_eV": 0.32, "hole_mass_mₑ": 0.3, "hole_masses_by_direction_mₑ": {"along b": 0.1, "along c": 3.5, "along a": "over 50"}, "hole_density_of_states_mass_mₑ": 2.8, "effective_density_of_valence_states_at_300_K_per_cm3": 1.2e+20, "valence_top_at": "near k = (0.17, 0.5, 0.5)", "distance_to_the_next_valence_band_eV": 0.41}, "ground_state": {"method": "r²SCAN+rVV10", "program": "dft", "energy_above_hull_meV_per_atom": 12, "magnetic_order": "none"}, "notes_on_the_results": {"notes": ["Holes, whose edge lies at a point near k = (0.17, 0.5, 0.5): 0.10 mₑ along b, 3.49 along c and 52 along a, with a harmonic mean of 0.30. Their density-of-states mass, with all bands and valleys, is 2.82 mₑ. At the edge's own wavevector, the next band lies 0.80 eV lower. Among the states within 0.1 eV of the edge, that vertical distance falls to about 0.41 eV.", "Spin–orbit coupling may invert these bands, which would make these masses false."]}, "run_times": {"this_property": ["r²SCAN+rVV10 single point with band energies, 2 runs (6 atoms, 5×5×5 k-mesh): 19 s (bands at 1 k-point) and 21 s (bands at 46 k-points) on 4 vCPUs (Intel Xeon).", "r²SCAN+rVV10 single point with band energies, 5 runs (6 atoms, 5×5×5 k-mesh): from 9 s (bands at 217 k-points) to 15 s (bands at 320 k-points) on 16 vCPUs (AMD EPYC), summing to 53 s.", "BoltzTraP2, band interpolation and Boltzmann transport (6 atoms, 3 bands, 756 irreducible k-points): 21 s on 4 vCPUs (AMD EPYC).", "Together these used 18 vCPU-minutes."]}}